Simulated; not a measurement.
{"formula": "Na2SeF6", "space_group": "P-31m", "property": "Bader charges", "method": {"name": "r²SCAN, with Bader's analysis of the density", "program": "our DFT code", "known_error": "In our tests on over 100 crystals, our DFT code's and VASP's mean charges of an element differed by 0.01 e in the median, and by about 0.3 e at most, in perchlorates, where our DFT code's match a calculation with all the electrons."}, "notes": ["A Bader charge is not an oxidation state: in a salt it's usually smaller, and in an alloy it also counts how the atoms share the space.", "Our own script averages the atoms' charges, and gives any maximum of the density on a bond between two like atoms of a non-metal or metalloid to those atoms.", "The remaining notes are on the crystal's structure and ground state.", "The gap of a halide in r²SCAN is typically 25 to 35% too narrow, by our tests."], "values": {"mean_charges_e": {"Na": 0.91, "Se": 2.37, "F": -0.7}, "mean_basin_volumes_Å3": {"Na": 8.1, "Se": 9.5, "F": 15.6}}, "structure": {"cell": {"a": 5.445, "c": 4.664}, "sites": [["Na", "2c", "1/3", "2/3", 0], ["Se", "1b", 0, 0, 0.5], ["F", "6k", 0.2952, 0, 0.2639]], "relaxed_in": "r²SCAN", "starting_structure": "a calculated one, made by putting other elements into a structure from the Materials Project or the Crystallography Open Database and relaxing it with the learned potential PET-OMat"}, "ground_state": {"method": "r²SCAN", "program": "our DFT code", "energy_above_hull_meV_per_atom": 51, "magnetic_order": "none"}, "notes_on_the_results": {"notes": ["The remaining notes are on the crystal's structure and ground state.", "Another structure of this formula, one from OQMD in space group P4_2/mnm, lies 16 meV per atom below the crystal."]}, "run_times": {"this_property": ["Our DFT code, r²SCAN single point with Bader charges (9 atoms, 392 k-points): 14 s on 4 vCPUs (Intel Xeon)."]}}